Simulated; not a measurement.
{"property": "binding energies and charge levels of a defect pair", "host": "crystalline InGaZnO₄, with Ga and Zn ordered in rows", "formula": "InGaZnO4", "space_group": "P2/m", "defect": "Sn on a site of Ga next to Sn on a site of In", "symbol": "Sn_Ga–Sn_In", "method": "The defects' values and the gaps are calculated by DFT, and not measured. The main ones are the hybrid HSE06's, with PBE0's and r²SCAN's beside them where those were obtained. The program is the DFT code, a plane-wave PAW code, at 420 eV, with one mean-value k-point in each supercell. In every functional the cell is held at r²SCAN's lattice, and the host's sites and the distances between them are r²SCAN's. At each charge r²SCAN relaxed many starts in the small cell (sites, bonds made or broken, spins and random moves), and the best of those in the main cell. HSE06 then relaxed the best few at the charges that might be stable, with further starts where a carrier might settle on one atom. PBE0, whose gap is wider, relaxed HSE06's lowest states again. Charged cells have Kumagai and Oba's correction (Phys. Rev. B 89, 195205), by our own code, with the static permittivity. Band edges are the perfect crystal's in the same functional, a hybrid's from a coarse mesh plus r²SCAN's change to a fine one, and they aren't shifted to the measured gap. As a check of the size, r²SCAN's lowest structures were relaxed again in the large cell. There is no spin–orbit coupling, dispersion term or vibrational energy. Each run's spin is collinear and fixed. Open shells with no net spin were tried only on dangling bonds in a covalent crystal, or where some moments had turned over by themselves. Holes on separate anions were mostly tried only with parallel spins, so their net spin is undecided.", "known_error": "Against 60 measured levels of pairs, most of them in Si and none a deep one in an oxide, this method's HSE06 missed by 0.09 eV on average and by at most 0.42, so close levels or spins may be in the wrong order, and 14 of the 60 came out metastable or at or beyond a band's edge. Against 18 measured binding energies HSE06 missed by 0.21 eV on average and by at most 0.74, nearly always binding too strongly. Other functionals' values weren't checked against measurements. Levels in wide-gap oxides and nitrides are probably less sure, since they move with the share of exact exchange. The large cell moved about 95% of r²SCAN's levels and bindings by 0.09 eV or less, though it tends to move a layered host's further. Searching 61 defects again, with three times the random moves, found a lower state in HSE06 for 5 of them, by 0.2 to 0.5 eV, and at 7 of 183 stable charges.", "definitions": "The two parts are nearest neighbours of their kinds of site, and an interstitial lies beside its partner or on an atom beside it. A binding energy is the separate parts' energy less the pair's, so it's positive where they attract. At a fixed charge the parts share it in the cheapest way that their counted states allow, which may leave a hole (h⁺) or an electron (e⁻) to the crystal. At a given Fermi level each has its own stable charge, and electrons come and go at that level. A neutral defect is the lowest of its neutral state and its charged ones with their carriers given to the crystal, at the band's edge or self-trapped. Each charge has the lowest sites, shape and spin that were found for it, so a level may join states on unlike sites. Levels are thermodynamic. Stable charges, structures and unlabelled values are HSE06's. A level at or just beyond an edge is of a localised state, and may lie inside the real gap, above all where HSE06's is too narrow. Another functional's values are for the same charges, from its own valence band, and may lie outside its own gap. They're left out where no such state was obtained in it, or its lowest isn't counted. A state isn't counted if a carrier has over 30% of its weight spread on the far half of the atoms, so shallow, hydrogen-like levels are missing, and such a donor or acceptor shows as charged across the gap. Nor is one in which the host breaks down at an extreme charge, by joining its anions with more holes than the parts bring or by further atoms leaving their sites, though most that have a milder charge's shape do count, as do most pairs with v_O at +2. Such states weren't searched in full. A state's energy is its cell's less the perfect cell's, with its electrons exchanged at the valence band's top and no reservoir for its atoms. Its nearest atoms are in Å from its middle. An atom's moment is the spin in its share of the cell, which can be a neighbour's dangling bond's. A small v is a vacancy.", "notes_with_values_in_HSE06_unless_they_name_another_method": [], "band_gap_eV": {"HSE06": 2.98, "PBE0": 3.68, "r2SCAN": 1.78}, "binding_energies": {"at_fixed_charge": [{"reaction": "Sn_Ga(+1) + Sn_In(+1) → Sn_Ga–Sn_In(+2)", "binding_eV": {"HSE06": -0.34, "PBE0": -0.34, "r2SCAN": -0.33, "r2SCAN_in_the_large_cell": -0.33}}], "by_fermi_level_in_HSE06": [{"fermi_level": "the valence band's top", "reaction": "Sn_Ga(+1) + Sn_In(+1) → Sn_Ga–Sn_In(+2)", "binding_eV": {"HSE06": -0.34}}, {"fermi_level": "mid-gap", "reaction": "Sn_Ga(+1) + Sn_In(+1) → Sn_Ga–Sn_In(+2)", "binding_eV": {"HSE06": -0.34}}, {"fermi_level": "the conduction band's bottom", "reaction": "Sn_Ga(+1) + Sn_In(+1) → Sn_Ga–Sn_In(+2)", "binding_eV": {"HSE06": -0.34}}], "between_neutral_defects_in_HSE06": {"binding_eV": {"HSE06": -0.34}, "with_their_carriers_in_the_crystal": ["Sn_Ga–Sn_In(+2)", "Sn_Ga(+1)", "Sn_In(+1)"]}, "further_apart_in_r2SCAN": {"charge": 2, "about": "Some pairings beyond nearest neighbours, on the nearest pair's kinds of site, each relaxed once at its spin, with no search. A negative energy means that it's bound more strongly.", "pairings": [{"sites_apart_Å": 4.9, "energy_above_the_nearest_pair_eV": {"r2SCAN": -0.11}}, {"sites_apart_Å": 4.9, "energy_above_the_nearest_pair_eV": {"r2SCAN": -0.1}}, {"sites_apart_Å": 4.91, "energy_above_the_nearest_pair_eV": {"r2SCAN": -0.1}}]}}, "stable_charges_in_HSE06": [2], "charge_transition_levels": [], "parts_alone": {"Sn_Ga": {"stable_charges_in_HSE06": [1], "charge_transition_levels": []}, "Sn_In": {"stable_charges_in_HSE06": [1], "charge_transition_levels": []}}, "states": [{"method": "HSE06", "charge": 2, "stable_for_fermi_levels_eV": [0.0, 2.98], "net_spin_μB": 0, "structure": "One Sn lies on a 6-fold site of In, with 6 O at 2.06 to 2.16 Å. One Sn lies on a 5-fold site of Ga, with 5 O at 1.96 to 2.11 Å. Those two atoms are 3.70 Å apart.", "energy_eV": {"HSE06": -2674.743}, "of_which_Kumagai_Oba_correction_eV": 0.707, "nearest_atoms": ["Sn 0.84 0.48 1.58", "Sn -0.84 -0.48 -1.58", "O 0.84 0.49 -1.84", "O -2.53 0.52 -1.72", "O -0.82 -2.45 -1.72", "O -0.76 -0.44 0.45", "O -0.78 1.35 2.52", "O 0.78 -1.35 2.52", "O 2.39 -0.42 0.56", "O 0.84 2.28 0.55", "O 2.39 1.39 2.65", "O -0.81 -0.47 -3.69"], "next_state_found": {"method": "HSE06", "higher_by_eV": {"HSE06": 0.03}, "net_spin_μB": 0, "structure": "One Sn lies on a 5-fold site of Ga, with 5 O at 1.95 to 2.11 Å. One Sn lies on a 6-fold site of In, with 6 O at 2.05 to 2.13 Å. Those two atoms are 3.68 Å apart."}}], "search": {"charges_tried": [0, 1, 2], "r2SCAN_relaxations_in_the_small_cell": 143, "r2SCAN_relaxations_in_the_main_cell": 7, "HSE06_relaxations": 6}, "host_crystal": {"lattice": "relaxed in r²SCAN", "primitive_cell_Å": ["6.6339 0.0247 0.0277", "-1.6478 2.8541 0.0000", "1.6985 0.9806 8.6079"], "atoms_Å": ["Ga 1.6543 2.8578 0.0470", "In 1.6927 2.8800 5.5759", "Ga 0.0327 1.9216 2.4968", "O 1.6350 2.8467 2.2002", "O 0.0520 1.9327 0.3436", "O 6.6606 1.9428 4.4664", "O 5.0066 0.9878 6.7130", "Zn 1.6929 0.9774 8.5639", "In 5.0097 2.8923 5.5897", "Zn 3.3403 1.9285 2.5878", "O 5.0529 2.9173 2.3209", "O 3.2680 1.8868 0.2505", "O 3.3670 1.9440 4.5695", "O 1.6662 0.9620 6.5822"], "static_permittivity_in_r2SCAN_xx_yy_zz": [9.2, 9.1, 17.2], "supercells": {"small": {"atoms": 84, "nearest_image_Å": 9.9}, "main": {"atoms": 168, "nearest_image_Å": 13.2, "matrix": [[-2, -3, 1], [0, 3, -1], [-1, -3, -1]], "k_point": [0.147, 0.187, -0.292]}, "large": {"atoms": 336, "nearest_image_Å": 17.3}}}, "run_times": ["search of many r²SCAN relaxations, four at a time, in the small cell, 7 runs (84 atoms): 496 to 1,436 s each on 16 vCPUs (AMD EPYC).", "r²SCAN relaxation, in the main cell, 11 runs: 81 to 150 s each on 8 vCPUs (AMD EPYC).", "HSE06 band edges, in the primitive cell (14 atoms): 20 s on 32 vCPUs (AMD EPYC).", "r²SCAN band edges, in the primitive cell, 2 runs (14 atoms): 8 to 75 s each on 32 vCPUs (AMD EPYC).", "HSE06 relaxation, in the main cell, 7 runs: 7 to 12 s each on one H100.", "r²SCAN relaxation, in the large cell: 64 s on 32 vCPUs (AMD EPYC).", "r²SCAN relaxation, in the large cell: 7 s on one H100.", "PBE0 relaxation, in the main cell, 2 runs: 7 s each on one H100.", "PBE0 band edges, in the primitive cell (14 atoms): 19 s on 32 vCPUs (AMD EPYC)."]}